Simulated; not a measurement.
{"formula": "Ba3Pd4In2", "space_group": "C2/m", "property": "relaxed structure and formation energy", "method": {"name": "r²SCAN", "program": "dft", "known_error": "On alloys and other crystals with few anions or none in our tests, it missed measured formation enthalpies by 0.05 eV per atom and volumes by 1.5% on average. Its competing phases and elements may have used any of our builds. Put on one zero, their energies agreed within 0.13 meV per atom in nine of ten, but about one magnetic run in fifty ended in another state."}, "notes": ["A learned potential took the relaxation's first steps, and DFT finished it. No distortion of lower symmetry was looked for, except any that an order of spins or orbitals brings, so the crystal may be unstable against one.", "The hull is built from a list of measured and predicted phases of these elements, in the same method. Most of those were relaxed by a learned potential and then loosely by DFT, which in a few left the potential's cell as it was.", "In our tests the cohesive energies of 22 transition metals missed by 0.4 eV per atom on average, and a compound carries its elements' errors in proportion.", "The states at the Fermi level are averaged over about 0.1 eV.", "A label such as Ba1 counts that element's sites, in the structure's order.", "The formation energy is relative to bcc Ba, fcc Pd (ferromagnetic in r²SCAN, unlike the real metal; the moments lower that metal by about 10 meV per Pd atom) and tetragonal In."], "structure": {"cell": {"a": 12.432, "b": 4.584, "c": 9.231, "beta": 111.43}, "sites": [["Ba", "2a", 0, 0, 0], ["Ba", "4i", 0.3737, 0, 0.2932], ["Pd", "4i", 0.0936, 0, 0.4343], ["Pd", "4i", 0.2814, 0, 0.926], ["In", "4i", 0.325, 0, 0.6549]], "relaxed_in": "r²SCAN", "before_relaxation": {"source": "a calculated one from the Alexandria database", "space_group": "C2/m", "cell": {"a": 12.425, "b": 4.667, "c": 9.302, "beta": 110.89}, "sites": [["Ba", "2a", 0, 0, 0], ["Ba", "4i", 0.3739, 0, 0.2962], ["Pd", "4i", 0.0941, 0, 0.4321], ["Pd", "4i", 0.2799, 0, 0.9279], ["In", "4i", 0.3253, 0, 0.6576]]}}, "values": {"formation_energy_eV_per_atom": -0.625, "energy_above_hull_meV_per_atom": 51, "cohesive_energy_eV_per_atom": 3.66, "band_gap_eV": 0.0, "states_at_fermi_level_per_eV_per_atom": 0.43, "unenhanced_sommerfeld_coefficient_mJ_per_K2_per_mol_of_atoms": 1.0, "density_g_per_cm3": 7.24, "volume_Å3_per_atom": 27.2, "magnetic_order": "none", "dimensions_of_bonding": 3, "is_polar": false, "nearest_neighbours_Å": {"Pd–In": 2.75, "Ba–Pd": 3.16}, "neighbours": {"Ba1": "8 Pd (4 at 3.43, 2 at 3.74 and 2 at 3.80 Å) and 4 In at 3.88 Å", "Ba2": "7 Pd at 3.16 to 3.44 Å and 4 In (2 at 3.53 and 2 at 3.60 Å)", "Pd1": "3 In (2 at 2.75 and 1 at 2.85 Å), 1 Pd at 2.99 Å and 5 Ba (2 at 3.32, 2 at 3.44 and 1 at 3.74 Å)", "Pd2": "1 In at 2.75 Å, 2 Pd at 2.92 Å and 6 Ba at 3.16 to 3.80 Å", "In": "4 Pd (3 at 2.75 and 1 at 2.85 Å), 6 Ba (2 at 3.53, 2 at 3.60 and 2 at 3.88 Å) and 2 In at 3.61 Å"}, "shortest_distances_of_other_pairs_Å": {"Ba–Ba": 3.96}, "lowest_mixture_of_other_formulas": [{"formula": "Ba2Pd2In", "space_group": "C2/c", "share_of_atoms": 0.556, "formation_energy_eV_per_atom": -0.656, "structure_is_by_analogy": true}, {"formula": "BaPd2In", "space_group": "Pmmn", "share_of_atoms": 0.444, "formation_energy_eV_per_atom": -0.701, "structure_is_from": "OQMD"}], "energy_above_that_mixture_meV_per_atom": 51}, "notes_on_the_results": {"notes": ["Another structure of this formula, one from Alexandria in space group C2/m too but with its atoms arranged differently, lies 39 meV per atom below the crystal. That structure has a formation energy of −0.664 eV per atom and 27.4 Å³ per atom, and is listed with 9 atoms in its primitive cell. On its own mesh of k-points, that structure's gap is zero in r²SCAN.", "No lower state came from starting with parallel spins."]}, "run_times": {"relaxation_and_ground_state": ["The learned potential PET-MAD, first guess at the structure, which DFT may not use (9 atoms): 13 s on 4 vCPUs (Intel Xeon).", "r²SCAN single point, 2 runs (9 atoms): 27 s (144 k-points, light settings) and 32 s (36 k-points, spin-polarised) on 4 vCPUs (Intel Xeon).", "r²SCAN single point, 3 runs (9 atoms): from 7 s (144 k-points, spin-polarised, light settings) to 34 s (480 k-points) on 16 vCPUs, summing to 52 s.", "r²SCAN relaxation (9 atoms, 180 k-points, 5 steps): 20 s on 16 vCPUs (Intel Xeon).", "r²SCAN single point with band energies (9 atoms, 240 k-points, bands at 290 k-points): 16 s on 16 vCPUs (AMD EPYC).", "Together these used 28 vCPU-minutes."]}}